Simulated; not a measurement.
{"formula": "Ni4Sn3Sb", "space_group": "Pmm2", "property": "surface energy and work function", "of": {"face": "(0 0 1)", "terminations": ["Sn, with 2 Ni at 1.09 Å beneath it as cut", "Sb, with 2 Ni at 1.11 Å beneath it as cut"]}, "method": {"name": "r²SCAN on a slab", "program": "dft", "known_error": "In our r²SCAN tests, work functions were 0.2 eV too low on average and up to 0.7 (37 faces of 16 crystals), and five elements' mean surface energies within 21% of measurement; compounds' are untested."}, "notes": ["The slab has no spin, so any moment that Ni would take up at the face is left out.", "The surface stress is rough: in our test on one face of a metal, it went from 0.8 to 1.9 N/m with the mesh and the thickness.", "The cut breaks 10.0 Ni–Sb (2.58 Å) and 10.0 Ni–Sn (2.60 Å) bonds per nm², for the two new faces together.", "The slab's two sides differ, so its energy and stress are their means, and any pair of numbers is in the order of the terminations.", "The slab is bare and stoichiometric. A learned potential (PET-OMat) chose its cut and starting positions, from which r²SCAN relaxed it, with its middle held. A reconstruction may have been missed, and no other thickness was tried.", "The values leave out spin–orbit coupling."], "structure": {"cell": {"a": 3.946, "b": 5.046, "c": 6.824}, "sites": [["Ni", "2g", 0, 0.2505, 0], ["Ni", "2h", 0.5, 0.2524, 0.4935], ["Sn", "1a", 0, 0, 0.3336], ["Sn", "1b", 0, 0.5, 0.6644], ["Sn", "1c", 0.5, 0, 0.8271], ["Sb", "1d", 0.5, 0.5, 0.1623]], "relaxed_in": "r²SCAN", "starting_structure": "a guess, made by putting other elements into another crystal's structure, and relaxing or resizing it with learned potentials", "slab": {"atoms": 16, "thickness_A": 13.6, "surface_cell": {"a": 3.95, "b": 5.05, "gamma": 90.0}}}, "values": {"mean_surface_energy_J_per_m2": 1.21, "work_function_eV": [4.37, 4.72], "mean_tensile_surface_stress_averaged_over_directions_N_per_m": -0.2, "outer_atoms_move_out_from_slab_middle_A": [{"Sn": -0.18}, {"Sb": -0.14}]}, "ground_state": {"method": "r²SCAN", "program": "dft", "energy_above_hull_meV_per_atom": 0, "magnetic_order": "none"}, "notes_on_the_results": {"notes": ["Another cut of this face gives 1.25 J/m², as the mean of its two sides."]}, "run_times": {"this_property": ["The learned potential PET-OMat, first guess at the structure, which DFT may not use (8 atoms): 9 s on 4 vCPUs (AMD EPYC).", "The learned potential PET-OMat, screening and relaxations of candidate slabs, 4 runs (at most 112 atoms): from 45 s (1 face) to 3.9 min (14 faces) on 16 vCPUs (AMD EPYC), summing to 6.6 min.", "r²SCAN relaxation in a fixed cell, 7 runs (cell with vacuum): from 31 s (24 atoms, 50 k-points, 4 steps) to 6.4 min (48 atoms, 30 k-points, 4 steps) on 16 vCPUs, summing to 13 min.", "r²SCAN single point, 11 runs: from 19 s (8 atoms, 1,568 k-points) to 5.9 min (48 atoms, 56 k-points, cell with vacuum) on 16 vCPUs, summing to 16 min.", "Together these used 9.7 vCPU-hours.", "These runs were for 7 cuts of its faces together."]}}